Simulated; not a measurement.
{"formula": "K2SiP2", "space_group": "Ibam", "property": "Raman spectrum", "method": {"name": "harmonic modes at Γ, from force constants by displacements in r²SCAN+rVV10, and Born charges and Raman tensors by perturbation theory in r²SCAN, with Placzek's formula for a powder's areas at 532 nm and 300 K, off resonance", "program": "The DFT code, with our own scripts for the modes, their symmetries and their areas", "known_error": "In our tests on 40 insulators, half of 110 measured Raman lines were met within 1.4%, and nine in ten within 7%; the line of largest area was the one that is measured strongest in 8 of 10 crystals (whose spectra we took from memory), and no efficiency was set against a measured one."}, "notes": ["Strongest means of largest area. Widths aren't calculated, and a narrow line may stand taller.", "Only a few kinds of bond are examined in naming a mode's motion, so it may also stretch others.", "The remaining notes are on the crystal's structure and ground state.", "The gap in r²SCAN+rVV10 is typically 20 to 30% too narrow, by our tests."], "caution": "Some of these results are doubtful; see the notes after them.", "values": {"lines_allowed_by_symmetry": 15, "strongest_line_cm-1": 164, "strongest_line_percent_of_area": 32, "strongest_line_efficiency_1e-9_per_cm_per_sr": 430, "total_efficiency_1e-9_per_cm_per_sr": 1400, "lines": [{"frequency_cm-1": 89, "symmetry": "B3g", "area_percent_of_strongest": 5, "kinetic_energy_and_motion": "K 99%"}, {"frequency_cm-1": 101, "symmetry": "B1g", "area_percent_of_strongest": "<1", "kinetic_energy_and_motion": "K 73%, P 27%"}, {"frequency_cm-1": 103, "symmetry": "Ag", "area_percent_of_strongest": 45, "kinetic_energy_and_motion": "K 79%, P 21%"}, {"frequency_cm-1": 111, "symmetry": "B1g", "area_percent_of_strongest": "<1", "kinetic_energy_and_motion": "P 51%, K 49%"}, {"frequency_cm-1": 119, "symmetry": "B2g", "area_percent_of_strongest": "<1", "kinetic_energy_and_motion": "K 100%"}, {"frequency_cm-1": 135, "symmetry": "B1g", "area_percent_of_strongest": "<1", "kinetic_energy_and_motion": "K 77%, P 23%"}, {"frequency_cm-1": 135, "symmetry": "Ag", "area_percent_of_strongest": 46, "kinetic_energy_and_motion": "K 75%, P 25%"}, {"frequency_cm-1": 164, "symmetry": "Ag", "area_percent_of_strongest": 100, "kinetic_energy_and_motion": "P 55%, K 45%"}, {"frequency_cm-1": 206, "symmetry": "B2g", "area_percent_of_strongest": 8, "kinetic_energy_and_motion": "P 54%, Si 46%"}, {"frequency_cm-1": 207, "symmetry": "B3g", "area_percent_of_strongest": 18, "kinetic_energy_and_motion": "P 59%, Si 41%"}, {"frequency_cm-1": 298, "symmetry": "B1g", "area_percent_of_strongest": 1, "kinetic_energy_and_motion": "P 68%, Si 31%"}, {"frequency_cm-1": 373, "symmetry": "Ag", "area_percent_of_strongest": 64, "kinetic_energy_and_motion": "P 100%; stretches Si–P"}, {"frequency_cm-1": 388, "symmetry": "B3g", "area_percent_of_strongest": 8, "kinetic_energy_and_motion": "Si 59%, P 41%; stretches Si–P"}, {"frequency_cm-1": 392, "symmetry": "B2g", "area_percent_of_strongest": "<1", "kinetic_energy_and_motion": "Si 53%, P 46%; stretches Si–P"}, {"frequency_cm-1": 489, "symmetry": "B1g", "area_percent_of_strongest": 19, "kinetic_energy_and_motion": "Si 68%, P 32%; stretches Si–P"}], "optical_modes_by_where_symmetry_allows_them": {"Raman": "4Ag + 5B1g + 3B2g + 3B3g", "infrared": "2B1u + 4B2u + 4B3u", "neither Raman nor infrared": "2Au"}, "mean_electronic_permittivity": 5.03}, "structure": {"cell": {"a": 6.805, "b": 12.898, "c": 6.071}, "sites": [["K", "8j", 0.1603, 0.3536, 0], ["Si", "4a", 0, 0, 0.25], ["P", "8j", 0.1666, 0.0968, 0]], "relaxed_in": "r²SCAN+rVV10", "starting_structure": "a calculated one from the Materials Project"}, "ground_state": {"method": "r²SCAN+rVV10", "program": "dft", "energy_above_hull_meV_per_atom": 0, "magnetic_order": "none"}, "notes_on_the_results": {"notes": ["In the vibration at 164 cm⁻¹, with the largest move of an atom taken as 0.1 Å, the first-order changes of length include −0.14 to +0.16 Å for K–P (3.31 to 3.50 Å long, and changing most at 3.35).", "With a least direct gap of only 2.00 eV in r²SCAN+rVV10, the Raman strengths are rough, and in our test a gap of 1.2 eV gave ZnO the wrong strongest line. They grow fast as a gap narrows, so any error in the gap shows in them, and a laser of 2.33 eV that is near the real gap, or above it, gives other strengths, by resonance.", "A separate calculation of its harmonic spectrum, by frozen waves, found no imaginary mode at its own wavevectors."]}, "run_times": {"this_property": ["r²SCAN+rVV10 finite-difference Γ-point phonons with their ground state (10 atoms, 72 k-points): 29 s on 16 vCPUs (AMD EPYC).", "r²SCAN DFPT permittivity and Born charges with their ground state (10 atoms, 72 k-points, further k-points of its own for the field's response): 10 s on 16 vCPUs (AMD EPYC).", "r²SCAN DFPT Raman tensors and χ⁽²⁾ with their ground state (10 atoms, 4×4×4 k-mesh, further k-points of its own for the field's response): 51 s on 16 vCPUs (AMD EPYC).", "Together these used 24 vCPU-minutes."]}}